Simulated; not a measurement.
{"reaction": "[Fe(H₂O)₆]²⁺ + C₂H₃N₃ ⇌ [Fe(C₂H₃N₃)(H₂O)₅]²⁺ + H₂O", "what": "Binding of C₂H₃N₃, to give Fe(II) with 1 × 1,2,4-triazole, at a net charge of +2", "ligand": {"name": "1,2,4-triazole", "as_a_neutral_molecule": "C₂H₃N₃", "SMILES_without_its_movable_protons,_and_with_its_donors_numbered": "c1[n:3]c[n-:1][n:2]1"}, "about": "An equilibrium in water at 25 °C and infinite dilution, of the sort that decides what wet etches, cleans and polishes dissolve and keep in solution. A complex here has one central atom, and is given in its lowest form found, with whatever number of bound waters that has. Ions and ligands are crossed to fill series, so many of these species would really precipitate, polymerise or react further, or form too slowly to be seen, and none of that is considered.", "series": ["Binding of C₂H₃N₃, to give M(II) with 1 × 1,2,4-triazole, at a net charge of +2", "Binding of L, with a charge of 0, to give Fe(II) with 1 × L, at a net charge of +2", "Binding of C₂H₃N₃, to give Fe(II) with n × 1,2,4-triazole, at a net charge of +2"], "method": {"solvent": "There are two models of the water, both inside a continuum. The fuller one gives each solute 12 explicit outer waters, beyond any that are bound to its centre. The other has no outer waters. The continuum has no hydrogen bonds, and hydrates small or highly charged ions too weakly, so without outer waters a reaction that neutralises charge is often too favourable by many powers of ten.", "structures": "The learned potential OrbMol-v2, with a cheap continuum and corrections from DFT, searched the number of bound waters, the donors, the protons' places, the shape and the conformation. The lowest forms were then relaxed in B3LYP-D4 by PySCF, in C-PCM water with SMD's radii, with def2-SVP on H to F, def2-TZVP on heavier atoms (less the main groups' f functions), and diffuse functions on N, chalcogens and halogens. They were ranked by their free energy in ωB97M-V, the main method, less 8 kJ/mol for each bound water, which is our estimate of its gain from outer waters. The lowest was given outer waters, as were any close second and any likely form with one or two more bound waters, which may last only among outer ones. The lowest of those was then taken, by that method and the potential's vibrations, or by DFT's own where those were in doubt. It's used in every method. The model with no outer waters uses the form from which that cluster was begun, which needn't be its own lowest. Except under its clusters, a species is described below as it is with no outer waters.", "outer_waters": "The learned potential searched about 250 arrangements of the outer waters on that form, and B3LYP-D4 relaxed the whole of the likeliest cluster in which the solute keeps its protons and ligands. Its vibrations are from one-sided differences of DFT's forces, less the potential's estimate of their anharmonic error. A solute X has the chemical potential of X(H₂O)₁₂, less that of (H₂O)₁₂ at a twelfth of the liquid's concentration. One minimum so stands for the liquid's many arrangements. Bound waters may come off as it relaxes, which leaves more than 12 outer ones, and those further ones are subtracted at water's own chemical potential. The solute's conformation isn't searched again among the waters, so it may keep an inner hydrogen bond that they would really open. A free ligand, or an ion with only water's ligands, usually has the mean of two or three independent searches. Any CCSD(T) value with outer waters is ωB97M-V's, plus what CCSD(T) changes in the reaction without them, in which each proton is for this counted as H₃O⁺ less H₂O. There is none if a species has another form among the waters.", "free_energies": "All methods share the terms for nuclear motion: a rigid rotor with B3LYP-D4's unscaled harmonic vibrations, from differences of its forces, with Grimme's free-rotor entropy for modes under about 100 cm⁻¹. Small imaginary wavenumbers, which waters' nearly free turns often give, count as real. The terms include the spin's multiplicity and the symmetry number, which for a complex and its clusters is that of its donors on the nearest ideal polyhedron, halved if it's chiral and its ligand isn't. A linear complex has the whole molecule's, if that is larger. Other forms, conformers and orbital degeneracy aren't counted. Solutes are at 1 mol/L, and water is the pure liquid.", "energies": "Final energies are single points by PySCF, in the def2-TZVPD basis with density fitting, in SMD's continuum of water at 25 °C, with SMD18's radii for Br and I and at least 2 Å for each metal. Elements past Kr have def2's scalar-relativistic core potentials, and there is no other relativity, no spin–orbit coupling and no counterpoise correction. The second continuum is C-PCM, with 1.2 times the van der Waals radii (1.32 Å for H, and at least 2.4 Å for metals) and no surface tensions. The values in a vacuum are on the same structures. There most ions with two or more negative charges don't bind their last electrons, which only the basis holds in. Open shells are unrestricted. Several fillings of the centre's open shell were tried where its levels lie close.", "water": "With outer waters, a water molecule's chemical potential is the step from (H₂O)₁₂ to (H₂O)₁₃, by the means of about 16 searches of each. Without them, it's that of one molecule in the continuum, at 55.34 mol/L.", "properties": "Charges, spins and Wiberg's bond orders are of ωB97M-V's orbitals in SMD, in intrinsic atomic orbitals that are built on the free atoms' Hartree–Fock orbitals. The frontier levels are that calculation's too, where the lowest empty one is often a diffuse state, and the dipole is about the centre of mass.", "tests": "Of 464 species that were searched again with twice the starts, 13 came out over 14 kJ/mol lower with outer waters, which is 2.5 powers of ten in a constant, and 13 as much higher. The largest fall was 25 kJ/mol. Of 925 searches of outer waters on ions that had several, 1 ended over 25 kJ/mol above their middle one, or the lower of two. Such a stray is left out, but wouldn't be noticed in a complex with a ligand, which nearly always has only one. In 189 reactions with no outer waters, ωB97M-V/def2-QZVPPD was 2.9 kJ/mol from the main method on average (4.2% of their free energies' mean size). In 189 reactions with no outer waters, ωB97M-V by Psi4 was 0.9 kJ/mol from the main method on average (1.3% of their free energies' mean size).", "runs": "The runs below include those on rival forms, whose warnings needn't apply to the forms that are used."}, "results": [{"model": "with 12 outer waters", "equation": "[Fe(H₂O)₆]²⁺ + C₂H₃N₃ ⇌ [Fe(C₂H₃N₃)(H₂O)₅]²⁺ + H₂O", "known_error": "Against 553 binding constants that were measured, or follow from measured constants, ωB97M-V's values with 12 outer waters were 2.5 powers of ten off on average (50% of their mean size), with a mean error of +1.8. The other methods' average misses were: PBE0-D3(BJ) 3.3, r²SCAN-D4 2.9, CCSD(T) 2.5 (on 131). Between like-charged cases that differ only in the ion or the ligand, the 2741 changes were off by 67% of their measured mean size, and 92% of the 1754 of a power of ten or more had the right sign. Within one oxidation state, the 2708 changes were off by 67% of their measured mean size, and 92% of the 1736 of a power of ten or more had the right sign. The check of ωB97M-V, whose marks were 2 powers of ten, 50% and 85%, was missed. For the 270 with a ligand that we class, like this one, as binding by one donor, the mean error was +0.3, with a standard deviation of 1.9. For the 78 with this case's charges, the mean error was +2.4, with a standard deviation of 1.8. For the 8 with this ion, the mean error was +4.6, with a standard deviation of 3.8. Too few have this ligand to give an error for those.", "scatter": "Independent searches of one solute's outer waters scatter by about 6 kJ/mol, which here is a standard deviation of about 1.3 in the value.", "log₁₀ K of binding": {"ωB97M-V": 3.7, "PBE0-D3(BJ)": 4.0, "r²SCAN-D4": 3.9}, "agreement": "The 3 methods agree in sign, and span 0.3, or 8% of ωB97M-V's value. They share the structures and the model of the water, whose errors aren't in that spread."}, {"model": "with no outer waters", "equation": "[Fe(H₂O)₆]²⁺ + C₂H₃N₃ ⇌ [Fe(C₂H₃N₃)(H₂O)₅]²⁺ + H₂O", "known_error": "Against 553 binding constants that were measured, or follow from measured constants, ωB97M-V's values with no outer waters were 9.3 powers of ten off on average (185% of their mean size), with a mean error of +9.3. The other methods' average misses were: PBE0-D3(BJ) 10.0, r²SCAN-D4 10.1, LC-ωPBE-D3(BJ) 10.4, CCSD(T) 9.1 (on 188). Between like-charged cases that differ only in the ion or the ligand, the 2741 changes were off by 121% of their measured mean size, and 93% of the 1754 of a power of ten or more had the right sign. Within one oxidation state, the 2708 changes were off by 120% of their measured mean size, and 93% of the 1736 of a power of ten or more had the right sign. The check of ωB97M-V, whose marks were 2 powers of ten, 50% and 85%, was missed. For the 270 with a ligand that we class, like this one, as binding by one donor, the mean error was +6.9, with a standard deviation of 5.1. For the 78 with this case's charges, the mean error was +4.3, with a standard deviation of 3.5. For the 8 with this ion, the mean error was +8.9, with a standard deviation of 8.7. Too few have this ligand to give an error for those.", "log₁₀ K of binding": {"ωB97M-V": 1.7, "PBE0-D3(BJ)": 2.1, "r²SCAN-D4": 1.6, "LC-ωPBE-D3(BJ)": 2.7}, "agreement": "The 4 methods agree in sign, and span 1.1, or 65% of ωB97M-V's value. They share the structures and the model of the water, whose errors aren't in that spread.", "in_another_continuum": {"ωB97M-V in C-PCM": 2.7}}], "free_energy's_parts_kJ_per_mol": {"ωB97M-V energy in a vacuum": -87.7, "ωB97M-V SMD solvation": 66.4, "B3LYP-D4 nuclear motion, with spin and symmetry": 11.9, "total with no outer waters": -9.4, "ωB97M-V change to the model with outer waters": -11.5, "total with 12 outer waters": -21.0}, "species": [{"species": "[Fe(H₂O)₆]²⁺", "spin": "quintet", "spins_tried": ["quintet"], "ωB97M-V_⟨S²⟩": 6.005, "coordination_number": 6, "shape": "octahedral", "bonds_to_the_centre": [{"donor": "H₂O", "B3LYP-D4_lengths_Å": [2.141, 2.148, 2.154, 2.154, 2.155, 2.157], "ωB97M-V_bond_orders": [0.17, 0.17, 0.16, 0.16, 0.16, 0.16]}], "ωB97M-V_charges_e": {"Fe": 1.45, "H₂O, on average": 0.09}, "ωB97M-V_spin_on_the_centre": 3.8, "most_positive_proton": {"on": "O", "ωB97M-V_charge_e": 0.437, "B3LYP-D4_bond_length_Å": 0.971}, "ωB97M-V_levels_eV": {"highest filled": -8.986, "lowest empty": 0.289}, "ωB97M-V_dipole_D": 6.34, "ωB97M-V_SMD_solvation_energy_kJ_per_mol": -913.9, "B3LYP-D4_zero_point_energy_kJ_per_mol": 380.4, "symmetry_number": 24, "searched": {"relaxations by the learned potential": 264, "constitutions ranked by DFT": 10, "forms that DFT began to relax": 6}, "other_forms": [{"form": "[Fe(H₂O)₅]²⁺", "spin": "quintet", "shape": "trigonal bipyramidal", "donors": {"H₂O": 5}, "free_energy_above_it_with_no_outer_waters_kJ_per_mol": {"ωB97M-V": 20.1, "PBE0-D3(BJ)": 16.0, "r²SCAN-D4": 21.0, "LC-ωPBE-D3(BJ)": 14.2}}], "its_clusters_with_outer_waters": [{"hydrogen_bonds_given_to_the_outer_waters": 12, "hydrogen_bonds_taken_from_them": 2, "ωB97M-V_charge_on_them_e": 0.67, "B3LYP-D4_bonds_to_the_centre_Å": {"H₂O": [2.131, 2.146, 2.166, 2.175, 2.197, 2.209]}, "ωB97M-V_chemical_potential_less_that_with_no_outer_waters_kJ_per_mol": -25.3}, {"hydrogen_bonds_given_to_the_outer_waters": 11, "hydrogen_bonds_taken_from_them": 3, "ωB97M-V_charge_on_them_e": 0.6, "B3LYP-D4_bonds_to_the_centre_Å": {"H₂O": [2.154, 2.155, 2.157, 2.172, 2.178, 2.193]}, "ωB97M-V_chemical_potential_less_that_with_no_outer_waters_kJ_per_mol": -16.6}, {"hydrogen_bonds_given_to_the_outer_waters": 12, "hydrogen_bonds_taken_from_them": 3, "ωB97M-V_charge_on_them_e": 0.61, "B3LYP-D4_bonds_to_the_centre_Å": {"H₂O": [2.089, 2.152, 2.157, 2.18, 2.237, 2.241]}, "ωB97M-V_chemical_potential_less_that_with_no_outer_waters_kJ_per_mol": -15.1}]}, {"species": "C₂H₃N₃", "spin": "singlet", "the_ligands'_movable_protons_are_on": {"ring N (like atom 1)": 1}, "most_positive_proton": {"on": "N", "ωB97M-V_charge_e": 0.378, "B3LYP-D4_bond_length_Å": 1.02}, "ωB97M-V_most_negative_donor's_charge_e": -0.51, "ωB97M-V_levels_eV": {"highest filled": -10.079, "lowest empty": 1.347}, "ωB97M-V_dipole_D": 4.02, "ωB97M-V_SMD_solvation_energy_kJ_per_mol": -46.5, "B3LYP-D4_zero_point_energy_kJ_per_mol": 157.5, "symmetry_number": 1, "searched": {"relaxations by the learned potential": 132, "constitutions ranked by DFT": 2, "forms that DFT began to relax": 2}, "its_clusters_with_outer_waters": [{"hydrogen_bonds_given_to_the_outer_waters": 1, "hydrogen_bonds_taken_from_them": 3, "ωB97M-V_charge_on_them_e": -0.1, "ωB97M-V_chemical_potential_less_that_with_no_outer_waters_kJ_per_mol": 20.5}, {"hydrogen_bonds_given_to_the_outer_waters": 1, "hydrogen_bonds_taken_from_them": 3, "ωB97M-V_charge_on_them_e": -0.1, "ωB97M-V_chemical_potential_less_that_with_no_outer_waters_kJ_per_mol": 21.4}, {"hydrogen_bonds_given_to_the_outer_waters": 1, "hydrogen_bonds_taken_from_them": 2, "ωB97M-V_charge_on_them_e": -0.1, "ωB97M-V_chemical_potential_less_that_with_no_outer_waters_kJ_per_mol": 20.8}]}, {"species": "[Fe(C₂H₃N₃)(H₂O)₅]²⁺", "spin": "quintet", "spins_tried": ["quintet"], "ωB97M-V_⟨S²⟩": 6.006, "coordination_number": 6, "shape": "octahedral", "opposite_each_other": ["H₂O and H₂O", "H₂O and H₂O", "H₂O and ring N (like atom 3) of C₂H₃N₃"], "bonds_to_the_centre": [{"donor": "ring N (like atom 3) of C₂H₃N₃", "B3LYP-D4_lengths_Å": [2.132], "ωB97M-V_bond_orders": [0.22]}, {"donor": "H₂O", "B3LYP-D4_lengths_Å": [2.161, 2.166, 2.17, 2.175, 2.186], "ωB97M-V_bond_orders": [0.15, 0.15, 0.16, 0.15, 0.15]}], "ωB97M-V_charges_e": {"Fe": 1.43, "C₂H₃N₃": 0.13, "H₂O, on average": 0.09}, "ωB97M-V_spin_on_the_centre": 3.79, "the_ligands'_movable_protons_are_on": {"ring N (like atom 1)": 1}, "most_positive_proton": {"on": "O", "ωB97M-V_charge_e": 0.434, "B3LYP-D4_bond_length_Å": 0.971}, "ωB97M-V_levels_eV": {"highest filled": -8.906, "lowest empty": 0.379}, "ωB97M-V_dipole_D": 10.63, "ωB97M-V_SMD_solvation_energy_kJ_per_mol": -863.2, "B3LYP-D4_zero_point_energy_kJ_per_mol": 478.5, "symmetry_number": 4, "searched": {"relaxations by the learned potential": 528, "constitutions ranked by DFT": 54, "forms that DFT began to relax": 11}, "other_forms": [{"form": "[Fe(C₂H₃N₃)(H₂O)₅]²⁺", "spin": "quintet", "shape": "octahedral", "donors": {"ring N (like atom 1) of C₂H₃N₃": 1, "H₂O": 5}, "the_ligands'_movable_protons_are_on": {"ring N (like atom 3)": 1}, "free_energy_above_it_with_no_outer_waters_kJ_per_mol": {"ωB97M-V": 9.2, "PBE0-D3(BJ)": 8.0, "r²SCAN-D4": 7.3, "LC-ωPBE-D3(BJ)": 9.5}}, {"form": "[Fe(C₂H₃N₃)(H₂O)₄]²⁺", "spin": "quintet", "shape": "trigonal bipyramidal", "donors": {"ring N (like atom 1) of C₂H₃N₃": 1, "H₂O": 4}, "the_ligands'_movable_protons_are_on": {"ring N (like atom 3)": 1}, "free_energy_above_it_with_no_outer_waters_kJ_per_mol": {"ωB97M-V": 24.4, "PBE0-D3(BJ)": 19.2, "r²SCAN-D4": 22.9, "LC-ωPBE-D3(BJ)": 18.9}}], "B3LYP-D4_harmonic_wavenumbers_cm⁻¹": "69i 9i 25 48 60 68 75 96 102 105 113 123 130 132 150 159 188 194 239 269 278 293 313 324 336 351 373 388 494 514 526 536 551 642 674 694 905 907 989 1016 1084 1164 1194 1290 1333 1426 1513 1574 1574 1579 1580 1584 1584 3274 3289 3580 3748 3753 3754 3754 3754 3823 3830 3830 3831 3833", "B3LYP-D4_atoms_Å": "Fe 0.000 0.000 0.000; C 3.004 0.410 0.853; N 2.080 -0.396 0.249; C 2.778 -1.463 -0.139; N 4.050 -1.289 0.223; N 4.217 -0.106 0.855; H 2.765 1.379 1.289; H 2.400 -2.339 -0.662; O -0.229 0.578 2.096; O 0.349 2.075 -0.494; O -2.115 0.410 -0.258; O 0.128 -0.569 -2.095; O -0.510 -2.056 0.452; H 4.836 -1.923 0.072; H -0.574 -0.102 2.697; H 0.552 0.944 2.541; H 0.218 2.735 0.206; H -0.088 2.437 -1.281; H -2.711 -0.291 0.054; H -2.448 1.229 0.145; H -0.664 -0.976 -2.482; H 0.402 0.115 -2.727; H -0.723 -2.287 1.371; H -1.184 -2.494 -0.092", "forms_compared_with_outer_waters": {"about": "Each is from its own search, and as DFT left it. Their free energies are by ωB97M-V and the learned potential's vibrations, and are unsure by about 10 kJ/mol. ", "forms": [{"form": "[Fe(C₂H₃N₃)(H₂O)₅]²⁺", "spin": "quintet", "shape": "octahedral", "donors": {"ring N (like atom 3) of C₂H₃N₃": 1, "H₂O": 5}, "the_ligands'_movable_protons_are_on": {"ring N (like atom 1)": 1}, "free_energy_kJ_per_mol": 0}, {"form": "[Fe(C₂H₃N₃)(H₂O)₅]²⁺", "spin": "quintet", "shape": "octahedral", "donors": {"ring N (like atom 1) of C₂H₃N₃": 1, "H₂O": 5}, "the_ligands'_movable_protons_are_on": {"ring N (like atom 3)": 1}, "free_energy_kJ_per_mol": 11}]}, "its_clusters_with_outer_waters": [{"hydrogen_bonds_given_to_the_outer_waters": 10, "hydrogen_bonds_taken_from_them": 2, "ωB97M-V_charge_on_them_e": 0.56, "B3LYP-D4_bonds_to_the_centre_Å": {"ring N (like atom 3) of C₂H₃N₃": [2.159], "H₂O": [2.153, 2.159, 2.161, 2.186, 2.243]}, "ωB97M-V_chemical_potential_less_that_with_no_outer_waters_kJ_per_mol": -18.7}], "the_first_cluster's_B3LYP-D4_atoms_Å": "Fe 0.000 0.000 0.000; C 2.710 -1.549 0.527; N 2.062 -0.604 -0.214; C 2.946 -0.251 -1.144; N 4.064 -0.958 -0.955; N 3.935 -1.791 0.102; H 2.264 -2.057 1.380; H 2.809 0.483 -1.934; O 0.221 -0.165 2.135; O 0.428 2.116 0.050; O -2.166 0.285 0.080; O -0.131 0.218 -2.146; O -0.481 -2.190 -0.064; H 4.927 -0.922 -1.497; H 0.030 -1.083 2.445; H -0.263 0.446 2.737; H 0.078 2.665 0.794; H 0.118 2.556 -0.772; H -2.582 -0.443 -0.443; H -2.566 0.227 0.990; H -0.550 -0.466 -2.716; H -0.424 1.103 -2.451; H -0.476 -2.542 0.863; H -1.394 -2.309 -0.406; O -1.151 -1.952 -3.473; H -1.223 -2.051 -4.434; H -0.406 -2.535 -3.177; O -2.890 -1.910 -1.380; H -2.437 -1.977 -2.254; H -3.693 -2.448 -1.435; O 1.073 -4.675 3.848; H 1.841 -4.307 4.313; H 1.452 -5.319 3.228; O -2.930 4.542 0.927; H -3.685 4.478 1.531; H -3.090 3.853 0.235; O -3.206 0.168 2.563; H -2.570 0.738 3.066; H -4.074 0.590 2.656; O -0.438 -2.761 2.560; H 0.089 -3.447 3.032; H -1.352 -2.763 2.939; O -3.116 2.615 -1.001; H -3.961 2.444 -1.445; H -2.830 1.749 -0.613; O 0.891 -3.231 -2.208; H 0.898 -4.199 -2.176; H 0.499 -2.946 -1.348; O -0.645 3.665 2.041; H -1.485 4.050 1.667; H -0.109 4.417 2.335; O -1.209 1.603 3.663; H -1.039 1.766 4.602; H -1.006 2.447 3.180; O -2.991 -2.439 3.468; H -3.136 -1.515 3.151; H -3.645 -2.975 2.995; O -0.765 2.881 -2.334; H -0.664 3.595 -2.982; H -1.692 2.928 -1.996"}], "run_times": ["a search by a learned potential (OrbMol-v2, with a cheap continuum), with single points by B3LYP-D4 in C-PCM water in PySCF, 4 runs (3 to 27 atoms): 18 to 1,010 s each on 8 vCPUs (AMD EPYC).", "relaxation of the likeliest forms by B3LYP-D4 in C-PCM water, in PySCF, 2 runs (19 to 22 atoms): 346 to 1,075 s each on 8 vCPUs (AMD EPYC).", "a search by a learned potential (OrbMol-v2, with a cheap continuum), with single points and forces by B3LYP-D4 in C-PCM water in PySCF, 3 runs (22 to 27 atoms): 222 to 1,146 s each on 8 vCPUs (AMD EPYC).", "relaxation of the likeliest forms by B3LYP-D4 in C-PCM water, in PySCF, 2 runs (3 to 8 atoms): 17 to 44 s each on 4 vCPUs (AMD EPYC).", "vibrations by B3LYP-D4 in C-PCM water, in PySCF, 2 runs (3 to 8 atoms): 5 to 62 s each on 4 vCPUs (AMD EPYC).", "def2-TZVPD single points in PySCF, in four functionals in SMD water, and in ωB97M-V also in C-PCM and a vacuum, 11 runs (3 to 24 atoms): 11 to 1,187 s each on 4 vCPUs (AMD EPYC, Intel Xeon).", "vibrations by B3LYP-D4 in C-PCM water, in PySCF, 6 runs (16 to 24 atoms): 232 to 922 s each on 16 vCPUs (AMD EPYC).", "a search of outer waters by a learned potential (OrbMol-v2, with a cheap continuum), 8 runs (44 to 60 atoms): 600 to 1,461 s each on 32 vCPUs (AMD EPYC, Intel Xeon).", "relaxation with outer waters by B3LYP-D4 in C-PCM water, in PySCF, 6 runs (44 to 55 atoms): 395 to 2,263 s each on 16 vCPUs (AMD EPYC, Intel Xeon).", "vibrations with outer waters by B3LYP-D4 in C-PCM water, in PySCF, 16 runs (44 to 60 atoms): 1,163 to 2,671 s each on 32 vCPUs (AMD EPYC, Intel Xeon).", "def2-TZVPD single points in PySCF, in three functionals in SMD water, 6 runs (44 to 55 atoms): 509 to 1,349 s each on 16 vCPUs (AMD EPYC, Intel Xeon).", "relaxation of the likeliest forms by B3LYP-D4 in C-PCM water, in PySCF, 3 runs (24 to 27 atoms): 324 to 2,893 s each on 16 vCPUs (AMD EPYC, Intel Xeon).", "relaxation with outer waters by B3LYP-D4 in C-PCM water, in PySCF, 2 runs (60 atoms): 1,970 to 1,994 s each on 32 vCPUs (AMD EPYC, Intel Xeon).", "def2-TZVPD single points in PySCF, in three functionals in SMD water, 2 runs (60 atoms): 1,143 to 1,285 s each on 32 vCPUs (AMD EPYC)."]}